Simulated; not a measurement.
{"title": "The residual resistivity of amorphous Rh35Si65", "composition, at.%": {"Rh": 35.0, "Si": 65.0}, "series": ["The residual resistivity of amorphous Rh–Si"], "method": "The Kubo–Greenwood formula, summed by our own script on the levels and velocities of plane-wave PAW DFT in VASP 6.6.1, in r²SCAN, PBEsol and LDA, all on structures that PBEsol relaxed at 400 eV on 2×2×2 k-points. Each method has one self-consistent run on each cell, on 8 other inequivalent k-points, at 400 eV, with a Gaussian smearing of 0.1 eV and the PBE PAW datasets Si and Rh. The runs have no spin, and no moments were tried. A periodic cell conducts perfectly by itself, so each one's conductivity, as a mean over directions, was summed with an added scattering rate η of 0.1 to 0.5 eV (a Lorentzian's half width), and fitted to 1/(ρ + aη) + cη. The result is the cells' mean ρ, and the extrapolation is our own. The atoms are at rest, so it leaves out phonons, as well as grain boundaries, surfaces, spin–orbit coupling and localisation beyond the cell.", "structures found by": "Three glasses of 140 atoms in a cube were quenched on the learned potential PET-MAD-XS, which has no spin, with every mass set to 40 u. Each random packing was held at 3200 K for 4 ps, cooled to 960 K at a fixed volume, in 20 ps, and then further at zero pressure. The learned potential PET-MAD relaxed its atoms, and PBEsol then relaxed those and its volume. That is a far faster quench than any real one, and a deposited film may be less dense, differently ordered, partly crystalline or of several phases.", "our tests": "We haven't tested the size of the glass's cell, or the speed of its quench.", "lab check": "This method missed its lab check on glasses. r²SCAN (or PBEsol, for one with moments) was off by a factor of 1.5 on average, where our limit for passing is 1.35, against the measured resistivities of 14 amorphous alloys of transition metals with Si, Al or N. It was too low for 12 of them, and sevenfold too low for the richest in Si. It also put two of Ti with Si in the wrong order, among three pairs that differ only in composition. All were of two elements, only one had N, and none had Cu, Ru, Rh, Ir, B, C, O or two transition metals.", "doubts": ["In our lab check, glasses with 65% of Si or more came out too low, by up to sevenfold."], "results": {"r²SCAN": {"the residual resistivity, in µΩ·cm": 289, "the same from each cell alone, µΩ·cm": [257, 309, 301], "the same from η of 0.2 to 0.6 eV, µΩ·cm": 285, "states at the Fermi level, per eV and atom": 0.29}, "PBEsol": {"the residual resistivity, in µΩ·cm": 270, "the same from each cell alone, µΩ·cm": [242, 287, 280], "the same from η of 0.2 to 0.6 eV, µΩ·cm": 265, "states at the Fermi level, per eV and atom": 0.32}, "LDA": {"the residual resistivity, in µΩ·cm": 268, "the same from each cell alone, µΩ·cm": [242, 284, 279], "the same from η of 0.2 to 0.6 eV, µΩ·cm": 264, "states at the Fermi level, per eV and atom": 0.32}}, "the methods' range, as % of their mean": 8, "each element's rough share of the states at the Fermi level within the atoms' spheres, in r²SCAN, %": {"Rh": 71, "Si": 29}, "the relaxed cells, in PBEsol": {"density, g/cm³": 6.1, "shortest and typical distance from an atom of the first element to the nearest of the second, Å": {"Rh–Rh": [2.69, 2.82], "Rh–Si": [2.25, 2.36], "Si–Si": [2.29, 2.44]}}, "the first cell": {"vectors, Å": [[12.726, 0.0, 0.0], [0.0, 12.726, 0.0], [0.0, 0.0, 12.726]], "atoms, Å": [["Si", 11.6, 1.67, 0.17], ["Si", 6.43, 12.06, 0.77], ["Si", 7.86, 0.41, 3.21], ["Si", 9.29, 4.57, 7.63], ["Si", 11.5, 0.3, 5.23], ["Si", 0.09, 7.54, 11.77], ["Si", 3.32, 0.02, 12.21], ["Si", 5.37, 0.59, 9.25], ["Si", 12.27, 9.36, 3.07], ["Si", 2.21, 10.67, 6.89], ["Si", 7.87, 3.31, 4.98], ["Si", 8.13, 3.52, 2.51], ["Si", 4.93, 10.1, 9.87], ["Si", 2.13, 9.65, 2.38], ["Si", 3.53, 0.88, 7.2], ["Si", 6.42, 10.38, 6.64], ["Si", 9.2, 5.56, 10.29], ["Si", 10.64, 3.14, 5.89], ["Si", 9.9, 7.58, 11.58], ["Si", 0.69, 11.75, 12.09], ["Si", 2.71, 11.33, 10.2], ["Si", 2.24, 2.62, 2.93], ["Si", 9.66, 11.8, 4.04], ["Si", 3.01, 0.51, 2.13], ["Si", 12.02, 4.78, 8.8], ["Si", 4.09, 5.2, 9.52], ["Si", 9.0, 11.55, 9.07], ["Si", 4.53, 10.65, 1.94], ["Si", 2.67, 6.26, 4.2], ["Si", 8.81, 1.55, 8.62], ["Si", 4.14, 4.37, 0.49], ["Si", 1.62, 4.09, 4.91], ["Si", 11.49, 2.92, 10.59], ["Si", 6.85, 1.98, 7.37], ["Si", 2.33, 5.62, 7.06], ["Si", 5.85, 2.47, 3.25], ["Si", 7.52, 7.97, 9.97], ["Si", 1.8, 6.16, 12.45], ["Si", 9.69, 7.15, 8.24], ["Si", 5.22, 8.44, 7.69], ["Si", 10.63, 11.29, 1.83], ["Si", 12.71, 5.55, 2.42], ["Si", 7.03, 3.95, 9.32], ["Si", 2.76, 7.87, 10.64], ["Si", 11.88, 7.61, 1.26], ["Si", 3.86, 7.56, 5.72], ["Si", 12.35, 0.81, 2.53], ["Si", 5.62, 4.67, 2.4], ["Si", 0.15, 1.58, 6.97], ["Si", 10.26, 12.51, 11.09], ["Si", 1.32, 6.34, 9.58], ["Si", 12.32, 9.79, 0.24], ["Si", 2.18, 2.75, 8.22], ["Si", 11.88, 12.71, 8.57], ["Si", 1.93, 1.18, 10.52], ["Si", 0.73, 9.01, 7.61], ["Si", 4.47, 2.54, 5.53], ["Si", 7.02, 2.85, 11.78], ["Si", 7.71, 12.47, 6.68], ["Si", 2.62, 0.92, 4.82], ["Si", 9.35, 6.92, 3.37], ["Si", 0.33, 6.43, 5.09], ["Si", 10.46, 10.31, 7.53], ["Si", 8.13, 8.21, 5.23], ["Si", 9.1, 1.59, 12.46], ["Si", 6.46, 5.88, 10.46], ["Si", 2.25, 3.89, 10.3], ["Si", 4.8, 12.15, 5.35], ["Si", 10.59, 2.84, 3.14], ["Si", 3.04, 9.29, 0.12], ["Si", 5.76, 8.71, 11.96], ["Si", 4.99, 2.9, 10.38], ["Si", 11.42, 4.08, 0.05], ["Si", 11.06, 7.38, 6.35], ["Si", 3.33, 7.47, 2.05], ["Si", 6.38, 5.08, 12.64], ["Si", 7.01, 6.66, 6.96], ["Si", 11.21, 9.49, 5.4], ["Si", 4.79, 1.75, 1.08], ["Si", 8.4, 9.77, 1.45], ["Si", 4.99, 9.13, 3.72], ["Si", 1.44, 3.62, 0.09], ["Si", 10.33, 10.25, 11.78], ["Si", 12.25, 9.15, 9.58], ["Si", 6.94, 11.1, 11.15], ["Si", 9.12, 5.52, 0.03], ["Si", 0.76, 11.86, 4.42], ["Si", 5.98, 7.37, 1.36], ["Si", 10.05, 5.52, 5.31], ["Si", 5.35, 5.16, 5.41], ["Si", 7.21, 10.81, 3.76], ["Rh", 8.05, 0.43, 10.56], ["Rh", 8.75, 11.72, 0.21], ["Rh", 6.5, 1.21, 5.17], ["Rh", 3.99, 11.56, 8.21], ["Rh", 4.71, 2.82, 8.0], ["Rh", 3.04, 11.53, 3.72], ["Rh", 0.11, 3.15, 1.98], ["Rh", 1.04, 7.54, 2.98], ["Rh", 5.03, 6.73, 3.59], ["Rh", 0.23, 4.82, 11.08], ["Rh", 1.54, 0.25, 8.39], ["Rh", 5.6, 0.87, 11.68], ["Rh", 9.02, 3.17, 10.49], ["Rh", 1.23, 0.95, 0.52], ["Rh", 4.75, 10.87, 12.3], ["Rh", 0.3, 6.7, 7.5], ["Rh", 7.21, 1.62, 1.24], ["Rh", 12.37, 0.68, 10.75], ["Rh", 9.41, 1.44, 4.74], ["Rh", 4.27, 9.85, 5.9], ["Rh", 8.74, 10.42, 5.7], ["Rh", 3.31, 2.47, 11.96], ["Rh", 3.81, 4.15, 3.89], ["Rh", 0.47, 1.91, 4.59], ["Rh", 10.88, 2.71, 8.2], ["Rh", 10.43, 4.99, 1.97], ["Rh", 4.07, 6.94, 12.57], ["Rh", 4.65, 6.09, 7.43], ["Rh", 12.56, 11.14, 6.6], ["Rh", 8.18, 9.16, 11.87], ["Rh", 7.24, 8.51, 3.02], ["Rh", 9.96, 0.88, 1.93], ["Rh", 7.75, 8.68, 7.74], ["Rh", 2.28, 5.23, 1.79], ["Rh", 7.65, 5.73, 1.85], ["Rh", 10.04, 12.7, 7.14], ["Rh", 5.58, 12.6, 2.95], ["Rh", 11.96, 4.38, 4.34], ["Rh", 0.33, 11.33, 2.01], ["Rh", 6.99, 4.33, 6.99], ["Rh", 9.92, 9.42, 3.37], ["Rh", 9.58, 7.66, 1.18], ["Rh", 11.41, 6.85, 9.96], ["Rh", 6.7, 11.42, 8.73], ["Rh", 1.25, 9.63, 11.19], ["Rh", 9.92, 9.33, 9.57], ["Rh", 7.66, 5.87, 4.77], ["Rh", 0.51, 3.86, 6.93], ["Rh", 4.95, 7.63, 9.88]]}, "run_times": ["melting and quenching, on the learned potential PET-MAD-XS, 3 runs (140 atoms): 1,453 to 1,475 s each on 4 vCPUs (AMD EPYC).", "relaxations with the learned potential PET-MAD, and not DFT, 3 runs (140 atoms): 21 to 48 s each on 4 vCPUs (Intel Xeon).", "PBEsol relaxation, in VASP, 6 runs (140 atoms): 623 to 1,863 s each on 32 vCPUs (AMD EPYC, Intel Xeon).", "r²SCAN single point with optical matrix elements, in VASP, 3 runs (140 atoms): 691 to 924 s each on 32 vCPUs (Intel Xeon).", "PBEsol single point with optical matrix elements, in VASP, 3 runs (140 atoms): 496 to 709 s each on 32 vCPUs (AMD EPYC).", "LDA single point with optical matrix elements, in VASP, 3 runs (140 atoms): 492 to 712 s each on 32 vCPUs (AMD EPYC)."]}